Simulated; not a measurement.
{"series": "Ni in place of Al at the asymmetric 52.2° boundary (3 -4 0)/(2 -11 10) (Σ75) of NiAl (CsCl type)", "what_changes": "the coverage", "about": "These values are gathered from the members' own records, and the series may have further members that aren't given here. A pair of members is compared in the methods that have both. The methods disagree on it if two put it in opposite orders, each by more than any stated margin, and it's otherwise too close to tell if one is within that margin. Signs are counted likewise. A percentage is null where the mean size is within the margin. Agreement between methods doesn't show that they're right.", "quantities": [{"quantity": "the added specific resistance at 300 K, in fΩ m²", "methods_and_checks": ["Plane-wave DFT, of one flat boundary in a small repeat, which r²SCAN relaxed from learned potentials' proposals. Clean, it has about 0.72 fΩ m² in r²SCAN. A resistance is from the Landauer transmission, and leaves out the perfect crystals' ballistic one. We found no usable measurement of what a known amount of an impurity adds to a boundary's resistance. On elemental metals' clean boundaries this method missed its lab check, as in earlier studies, since real polycrystals resisted up to several times as much. These energies haven't been compared with measurements."], "members": [{"member": "1.63 per nm²", "note": "The added resistance includes any change of the host's own form, which wasn't told apart from the guests' effect. Atoms in the middle between the two boundaries lie up to 0.2 Å from the crystal's sites, so the junction is strained where it meets the perfect crystals, and a longer cell may give other values. In r²SCAN, PBEsol and LAK: a crystal's potential in the slab strays from its bulk's by over 0.15 eV somewhere, so the slab may be too short.", "r²SCAN": 0.026, "PBEsol": 0.023, "LAK": 0.031}, {"member": "3.25 per nm²", "note": "The added resistance includes any change of the host's own form, which wasn't told apart from the guests' effect. Atoms in the middle between the two boundaries lie up to 0.2 Å from the crystal's sites, so the junction is strained where it meets the perfect crystals, and a longer cell may give other values. In r²SCAN, PBEsol and LAK: a crystal's potential in the slab strays from its bulk's by over 0.15 eV somewhere, so the slab may be too short.", "r²SCAN": 0.03, "PBEsol": 0.028, "LAK": 0.037}, {"member": "6.5 per nm²", "note": "The added resistance includes any change of the host's own form, which wasn't told apart from the guests' effect. Fewer than two of the independent searches ended on a form that r²SCAN puts within 0.03 J/m² of this one, so a lower one may well exist. Atoms in the middle between the two boundaries lie up to 0.2 Å from the crystal's sites, so the junction is strained where it meets the perfect crystals, and a longer cell may give other values. In r²SCAN, PBEsol and LAK: a crystal's potential in the slab strays from its bulk's by over 0.15 eV somewhere, so the slab may be too short.", "r²SCAN": 0.158, "PBEsol": 0.155, "LAK": 0.168}], "agreement": {"margin": 0.01, "all methods": {"on_each_member's_sign": {"agree": 3, "disagree": 0}, "on_each_pair's_order": {"agree": 2, "disagree": 0, "too_close_to_tell": 1}}, "PBEsol against r²SCAN": {"on_each_member's_sign": {"agree": 3, "disagree": 0}, "on_each_pair's_order": {"agree": 2, "disagree": 0, "too_close_to_tell": 1}, "mean_difference": -0.00267, "mean_absolute_difference_as_percent_of_the_mean_size": 3.7, "mean_absolute_difference_in_changes_between_members_as_percent_of_their_mean_size": 0.8}, "LAK against r²SCAN": {"on_each_member's_sign": {"agree": 3, "disagree": 0}, "on_each_pair's_order": {"agree": 2, "disagree": 0, "too_close_to_tell": 1}, "mean_difference": 0.00733, "mean_absolute_difference_as_percent_of_the_mean_size": 10.3, "mean_absolute_difference_in_changes_between_members_as_percent_of_their_mean_size": 3.8}}}, {"quantity": "the segregation energy from the bulk, in eV for each guest, which favours the boundary if negative", "methods_and_checks": ["Plane-wave DFT, of one flat boundary in a small repeat, which r²SCAN relaxed from learned potentials' proposals. Clean, it has about 0.72 fΩ m² in r²SCAN. A resistance is from the Landauer transmission, and leaves out the perfect crystals' ballistic one. We found no usable measurement of what a known amount of an impurity adds to a boundary's resistance. On elemental metals' clean boundaries this method missed its lab check, as in earlier studies, since real polycrystals resisted up to several times as much. These energies haven't been compared with measurements."], "members": [{"member": "1.63 per nm²", "note": "The added resistance includes any change of the host's own form, which wasn't told apart from the guests' effect. Atoms in the middle between the two boundaries lie up to 0.2 Å from the crystal's sites, so the junction is strained where it meets the perfect crystals, and a longer cell may give other values. In r²SCAN, PBEsol and LAK: a crystal's potential in the slab strays from its bulk's by over 0.15 eV somewhere, so the slab may be too short.", "r²SCAN": -0.83, "PBEsol": -0.81, "RPBE": -0.74}, {"member": "3.25 per nm²", "note": "The added resistance includes any change of the host's own form, which wasn't told apart from the guests' effect. Atoms in the middle between the two boundaries lie up to 0.2 Å from the crystal's sites, so the junction is strained where it meets the perfect crystals, and a longer cell may give other values. In r²SCAN, PBEsol and LAK: a crystal's potential in the slab strays from its bulk's by over 0.15 eV somewhere, so the slab may be too short.", "r²SCAN": -0.69, "PBEsol": -0.68, "RPBE": -0.61}, {"member": "6.5 per nm²", "note": "The added resistance includes any change of the host's own form, which wasn't told apart from the guests' effect. Fewer than two of the independent searches ended on a form that r²SCAN puts within 0.03 J/m² of this one, so a lower one may well exist. Atoms in the middle between the two boundaries lie up to 0.2 Å from the crystal's sites, so the junction is strained where it meets the perfect crystals, and a longer cell may give other values. In r²SCAN, PBEsol and LAK: a crystal's potential in the slab strays from its bulk's by over 0.15 eV somewhere, so the slab may be too short.", "r²SCAN": -0.49, "PBEsol": -0.47, "RPBE": -0.42}], "agreement": {"margin": 0.1, "all methods": {"on_each_member's_sign": {"agree": 3, "disagree": 0}, "on_each_pair's_order": {"agree": 3, "disagree": 0}}, "PBEsol against r²SCAN": {"on_each_member's_sign": {"agree": 3, "disagree": 0}, "on_each_pair's_order": {"agree": 3, "disagree": 0}, "mean_difference": 0.0167, "mean_absolute_difference_as_percent_of_the_mean_size": 2.5, "mean_absolute_difference_in_changes_between_members_as_percent_of_their_mean_size": 2.9}, "RPBE against r²SCAN": {"on_each_member's_sign": {"agree": 3, "disagree": 0}, "on_each_pair's_order": {"agree": 3, "disagree": 0}, "mean_difference": 0.08, "mean_absolute_difference_as_percent_of_the_mean_size": 11.9, "mean_absolute_difference_in_changes_between_members_as_percent_of_their_mean_size": 5.9}}}]}